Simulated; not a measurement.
{"material": "amorphous Ga₀.₈Sc₀.₂O₁.₀₉N₀.₂₇ on GaN", "family": "amorphous insulators on GaN and silicon carbide", "design": {"channel": "GaN", "host": "Ga", "guest": "Sc", "share": 0.2, "nitrogen": 0.2}, "what": "one cell of amorphous Ga₀.₈Sc₀.₂O₁.₀₉N₀.₂₇", "formula": "Ga42Sc10N14O57", "method": "Quenched from the melt with the learned potential PET-MAD, which also gave the vibrations, and relaxed with its cell in r²SCAN (our DFT code). The gap with vibrations is from one snapshot, so its difference from the gap at rest is noisy. A gap is at Γ. It passes over one filled level for every 20 anions, and up to as many empty ones that are spread over fewer than ten atoms. The optical permittivity is from r²SCAN in VASP.", "check_against_measurements": {"summary": "Barriers for holes were compared with 18 photoemission values from three groups, mostly of simple oxides on GaN. A change of insulator within one group's values was 0.63 eV off, against 1.03 eV for predicting no change, but among the metal oxides alone it was hardly better than predicting no change. Barriers for electrons failed the same check (1.6 eV off, no better than no change), and oxynitrides, the interface's own dipole and the other properties are unchecked.", "properties": {"barrier for holes": {"bar": "missed, with an error in a change of 0.63 eV, where 0.5 was allowed and predicting no change gives 1.03", "least_change_taken_as_resolved": "0.65 eV"}}, "failed": {"barrier for electrons": "an error in a change of 1.63 eV, against a bar of 0.50 and 1.60 for predicting no change"}}, "known_limit": "Against 12 measured cases on GaN and SiC, ten of this method's conduction edges were within about 0.8 eV, as often high as low. MgO's was about 3 eV too low, and that of an oxide of Al and Ti 1.5 eV too high. So a change in the barrier for electrons between insulators was no better than predicting none.", "caveats": ["By our own rule, a cell is partly crystallised if its cations' strongest Bragg peak is over half a perfect crystal's. Glassy ones have 0.15 to 0.4 of it, and some lie between.", "The hybrid's gaps of these glasses can miss those of real films by about 2 eV either way. Silica's is 9.9 eV against a measured 8.9 (Afanas'ev and Stesmans, 2000), and MgO's barriers on GaN are 2.3 eV for holes and 0.1 for electrons, against a measured 1.2 and 2.8 (Supardan and colleagues, 2019)."], "quench_ps": 14.7, "partly_crystallised": false, "density_g_cm3": 4.656, "optical_permittivity_zz": 3.82, "gap_ev": {"r2scan": 2.478, "hse06": 3.449, "dielectric_dependent_pbe0": 4.287, "dielectric_dependent_pbe0_with_vibrations": 4.207}, "cations": {"Ga": {"anions_around": 4.238, "median_bond_angstrom": 1.902}, "Sc": {"anions_around": 5.8, "median_bond_angstrom": 2.117}}, "largest_force_left_ev_angstrom": 0.023, "structure_from_learned_potential": {"lattice_angstrom": [[11.727, 0.0, 0.0], [0.0, 11.727, 0.0], [0.0, 0.0, 11.727]], "sites_fractional": [["Sc", 0.7984, 0.427, 0.8697], ["O", 0.8736, 0.9178, 0.5877], ["N", 0.458, 0.6906, 0.2177], ["O", 0.0941, 0.2683, 0.3306], ["O", 0.7427, 0.4935, 0.5378], ["O", 0.5872, 0.916, 0.6908], ["O", 0.2453, 0.4325, 0.3744], ["Ga", 0.9636, 0.8384, 0.486], ["N", 0.7038, 0.3405, 0.3189], ["Sc", 0.2664, 0.2549, 0.3673], ["O", 0.8732, 0.5164, 0.7421], ["N", 0.4672, 0.6099, 0.9821], ["N", 0.0733, 0.4775, 0.9488], ["N", 0.3187, 0.9178, 0.5732], ["Ga", 0.3334, 0.1879, 0.8317], ["O", 0.7402, 0.763, 0.7377], ["Ga", 0.8909, 0.9709, 0.2498], ["Ga", 0.0562, 0.8129, 0.8751], ["Sc", 0.3552, 0.0161, 0.2367], ["Sc", 0.9042, 0.076, 0.5305], ["O", 0.8965, 0.4697, 0.3115], ["Ga", 0.6692, 0.1093, 0.9149], ["Ga", 0.4165, 0.5309, 0.1186], ["Ga", 0.5648, 0.6129, 0.3043], ["Ga", 0.1349, 0.9708, 0.3324], ["Sc", 0.0748, 0.4453, 0.3499], ["Ga", 0.6505, 0.9462, 0.1023], ["O", 0.3631, 0.444, 0.5873], ["O", 0.0597, 0.617, 0.3587], ["Ga", 0.8652, 0.6733, 0.7011], ["Ga", 0.8057, 0.2701, 0.0687], ["Ga", 0.1212, 0.5857, 0.8261], ["O", 0.1108, 0.7826, 0.5296], ["O", 0.9041, 0.8197, 0.9425], ["Sc", 0.7591, 0.9425, 0.7069], ["Sc", 0.9101, 0.663, 0.284], ["Ga", 0.2967, 0.2494, 0.0801], ["O", 0.8352, 0.2547, 0.4913], ["O", 0.4422, 0.2776, 0.3959], ["O", 0.9055, 0.2669, 0.9402], ["Ga", 0.8749, 0.9751, 0.9757], ["O", 0.3153, 0.4061, 0.0706], ["Ga", 0.7964, 0.7151, 0.006], ["N", 0.1296, 0.2236, 0.0555], ["Sc", 0.0591, 0.6238, 0.5308], ["O", 0.8918, 0.224, 0.1948], ["Ga", 0.5107, 0.0469, 0.7012], ["N", 0.8918, 0.6872, 0.5344], ["O", 0.6634, 0.7833, 0.0693], ["N", 0.8058, 0.0505, 0.8509], ["Ga", 0.7916, 0.2093, 0.3243], ["Ga", 0.753, 0.4674, 0.2244], ["O", 0.9829, 0.1001, 0.6955], ["Ga", 0.3157, 0.0677, 0.529], ["Ga", 0.7492, 0.6424, 0.4724], ["O", 0.6268, 0.4031, 0.8813], ["O", 0.0467, 0.0175, 0.2063], ["O", 0.8265, 0.0643, 0.3625], ["O", 0.6131, 0.6754, 0.5495], ["Ga", 0.5083, 0.7426, 0.0742], ["O", 0.0063, 0.703, 0.7725], ["O", 0.6756, 0.1987, 0.0387], ["Ga", 0.1241, 0.0574, 0.0695], ["Ga", 0.951, 0.5, 0.0656], ["O", 0.3962, 0.8235, 0.9928], ["O", 0.2776, 0.221, 0.5459], ["O", 0.3993, 0.3236, 0.7807], ["O", 0.2841, 0.5542, 0.8354], ["Ga", 0.3032, 0.7149, 0.2619], ["Ga", 0.0936, 0.0561, 0.7939], ["Sc", 0.419, 0.9918, 0.9892], ["O", 0.1145, 0.5304, 0.6753], ["O", 0.3852, 0.1718, 0.977], ["O", 0.1778, 0.1827, 0.8327], ["O", 0.7746, 0.2929, 0.7454], ["Ga", 0.7138, 0.2455, 0.6028], ["O", 0.2631, 0.6037, 0.1489], ["O", 0.0639, 0.4351, 0.169], ["Ga", 0.3534, 0.5189, 0.4468], ["O", 0.9175, 0.831, 0.3254], ["Ga", 0.2553, 0.8155, 0.4703], ["N", 0.8062, 0.4321, 0.0716], ["O", 0.3321, 0.1914, 0.217], ["Ga", 0.8833, 0.1867, 0.7916], ["O", 0.3759, 0.0285, 0.7958], ["O", 0.3916, 0.7664, 0.7642], ["O", 0.258, 0.0717, 0.3777], ["Ga", 0.4305, 0.2812, 0.5558], ["O", 0.9874, 0.4389, 0.5135], ["Ga", 0.5625, 0.3134, 0.7731], ["O", 0.0339, 0.9877, 0.4488], ["N", 0.5777, 0.3351, 0.6124], ["Ga", 0.5833, 0.5536, 0.8931], ["N", 0.8049, 0.9776, 0.1184], ["O", 0.0369, 0.0025, 0.9464], ["Ga", 0.5464, 0.3722, 0.3312], ["O", 0.4665, 0.1182, 0.5732], ["O", 0.1548, 0.9123, 0.7851], ["N", 0.254, 0.8616, 0.3094], ["O", 0.7352, 0.6007, 0.9136], ["N", 0.7264, 0.6199, 0.3067], ["O", 0.268, 0.0012, 0.0902], ["O", 0.538, 0.4637, 0.196], ["O", 0.3016, 0.6663, 0.4249], ["Ga", 0.5836, 0.4991, 0.568], ["Ga", 0.069, 0.3049, 0.9149], ["Ga", 0.8375, 0.4091, 0.4473], ["Ga", 0.9917, 0.4308, 0.6715], ["O", 0.0072, 0.3117, 0.7657], ["Ga", 0.3718, 0.4805, 0.7359], ["O", 0.5885, 0.9814, 0.9569], ["N", 0.512, 0.5097, 0.4198], ["Ga", 0.0436, 0.2647, 0.1859], ["O", 0.571, 0.1584, 0.7988], ["O", 0.1741, 0.7153, 0.9189], ["Sc", 0.5699, 0.7458, 0.6939], ["Ga", 0.3029, 0.8901, 0.7257], ["Ga", 0.3407, 0.6975, 0.9023], ["O", 0.9064, 0.6485, 0.1089], ["O", 0.5033, 0.9712, 0.1605], ["Ga", 0.183, 0.493, 0.0722], ["O", 0.5235, 0.5571, 0.733], ["O", 0.7435, 0.0934, 0.6149]]}, "structure_after_r2scan": {"lattice_angstrom": [[11.436, 0.078, 0.085], [0.078, 11.865, 0.057], [0.085, 0.057, 11.793]], "sites_fractional": [["Sc", 0.8098, 0.4235, 0.8615], ["O", 0.8736, 0.9184, 0.5925], ["N", 0.4532, 0.6864, 0.2177], ["O", 0.0922, 0.2712, 0.3272], ["O", 0.7439, 0.4954, 0.5352], ["O", 0.5852, 0.9153, 0.6935], ["O", 0.2481, 0.4305, 0.3721], ["Ga", 0.96, 0.8373, 0.4875], ["N", 0.7083, 0.3444, 0.3256], ["Sc", 0.2664, 0.2527, 0.3671], ["O", 0.8728, 0.5157, 0.7321], ["N", 0.4698, 0.6096, 0.9828], ["N", 0.0725, 0.4752, 0.9451], ["N", 0.3208, 0.9182, 0.5734], ["Ga", 0.3381, 0.1872, 0.8341], ["O", 0.7396, 0.7621, 0.7378], ["Ga", 0.8885, 0.9719, 0.2525], ["Ga", 0.0559, 0.8074, 0.8697], ["Sc", 0.3569, 0.0142, 0.2376], ["Sc", 0.9043, 0.0752, 0.5336], ["O", 0.8972, 0.474, 0.3088], ["Ga", 0.6637, 0.1109, 0.9204], ["Ga", 0.4192, 0.5312, 0.1208], ["Ga", 0.5621, 0.6154, 0.3092], ["Ga", 0.1349, 0.972, 0.3341], ["Sc", 0.0758, 0.4474, 0.3429], ["Ga", 0.6513, 0.9388, 0.1017], ["O", 0.3558, 0.4399, 0.5896], ["O", 0.0636, 0.619, 0.3507], ["Ga", 0.8655, 0.6711, 0.6959], ["Ga", 0.7993, 0.2738, 0.0687], ["Ga", 0.1203, 0.5825, 0.823], ["O", 0.1099, 0.7831, 0.533], ["O", 0.9057, 0.825, 0.9392], ["Sc", 0.7586, 0.9408, 0.7137], ["Sc", 0.9109, 0.6665, 0.2786], ["Ga", 0.3031, 0.2504, 0.082], ["O", 0.8404, 0.2536, 0.4921], ["O", 0.4434, 0.2784, 0.3995], ["O", 0.9037, 0.2646, 0.941], ["Ga", 0.8764, 0.9788, 0.9778], ["O", 0.3218, 0.4057, 0.0711], ["Ga", 0.7995, 0.7143, 0.9994], ["N", 0.1335, 0.2272, 0.0559], ["Sc", 0.0703, 0.6236, 0.5221], ["O", 0.8897, 0.2246, 0.1923], ["Ga", 0.5139, 0.049, 0.7021], ["N", 0.8947, 0.6879, 0.5321], ["O", 0.6641, 0.78, 0.0656], ["N", 0.8035, 0.0523, 0.8542], ["Ga", 0.7948, 0.2106, 0.3255], ["Ga", 0.7498, 0.4704, 0.2238], ["O", 0.9843, 0.1036, 0.6973], ["Ga", 0.315, 0.0674, 0.5304], ["Ga", 0.7508, 0.6431, 0.4706], ["O", 0.6323, 0.4038, 0.8786], ["O", 0.0461, 0.0201, 0.2097], ["O", 0.8241, 0.066, 0.3644], ["O", 0.6116, 0.6804, 0.5461], ["Ga", 0.5057, 0.7407, 0.0746], ["O", 0.0044, 0.6979, 0.7737], ["O", 0.668, 0.2017, 0.0407], ["Ga", 0.1232, 0.0645, 0.0733], ["Ga", 0.949, 0.5001, 0.0635], ["O", 0.3935, 0.8208, 0.9911], ["O", 0.2712, 0.2188, 0.5446], ["O", 0.4003, 0.3237, 0.7841], ["O", 0.2855, 0.5527, 0.8356], ["Ga", 0.2938, 0.7113, 0.2632], ["Ga", 0.0939, 0.0583, 0.7994], ["Sc", 0.4149, 0.9869, 0.9882], ["O", 0.1192, 0.532, 0.6705], ["O", 0.3873, 0.1673, 0.9783], ["O", 0.178, 0.1859, 0.8311], ["O", 0.7698, 0.29, 0.7438], ["Ga", 0.714, 0.2433, 0.6001], ["O", 0.2588, 0.6018, 0.1479], ["O", 0.0648, 0.436, 0.1646], ["Ga", 0.3487, 0.5171, 0.4511], ["O", 0.9156, 0.832, 0.3269], ["Ga", 0.2569, 0.8171, 0.4724], ["N", 0.8033, 0.4325, 0.0728], ["O", 0.336, 0.1894, 0.218], ["Ga", 0.8803, 0.1854, 0.7939], ["O", 0.3736, 0.0266, 0.7974], ["O", 0.3905, 0.7647, 0.764], ["O", 0.2598, 0.0701, 0.3794], ["Ga", 0.4262, 0.2812, 0.5586], ["O", 0.9912, 0.4409, 0.5072], ["Ga", 0.5698, 0.3128, 0.773], ["O", 0.0328, 0.9859, 0.4512], ["N", 0.5764, 0.3345, 0.6121], ["Ga", 0.5884, 0.5521, 0.8917], ["N", 0.805, 0.977, 0.1203], ["O", 0.0364, 0.0166, 0.9509], ["Ga", 0.5467, 0.3759, 0.3372], ["O", 0.4653, 0.12, 0.5765], ["O", 0.1514, 0.9127, 0.7876], ["N", 0.2536, 0.8597, 0.3122], ["O", 0.7429, 0.5995, 0.9098], ["N", 0.7265, 0.6234, 0.3069], ["O", 0.2672, 0.0009, 0.0941], ["O", 0.5436, 0.4655, 0.2011], ["O", 0.2913, 0.6628, 0.4304], ["Ga", 0.5835, 0.4977, 0.5706], ["Ga", 0.07, 0.3047, 0.914], ["Ga", 0.8366, 0.408, 0.4432], ["Ga", 0.9975, 0.4312, 0.663], ["O", 0.9997, 0.3207, 0.7683], ["Ga", 0.3726, 0.4766, 0.7361], ["O", 0.5888, 0.9798, 0.9588], ["N", 0.5109, 0.5115, 0.4242], ["Ga", 0.0431, 0.2704, 0.1832], ["O", 0.5659, 0.1588, 0.8019], ["O", 0.1726, 0.711, 0.9192], ["Sc", 0.5684, 0.7464, 0.6906], ["Ga", 0.3043, 0.891, 0.7258], ["Ga", 0.341, 0.6947, 0.9021], ["O", 0.9083, 0.6489, 0.1042], ["O", 0.5023, 0.9614, 0.1617], ["Ga", 0.1856, 0.4926, 0.0656], ["O", 0.5257, 0.555, 0.7298], ["O", 0.7389, 0.0921, 0.6182]]}, "run_times": ["r²SCAN and HSE06 on the channel's crystal in our DFT code (4 atoms): 11 s on 16 vCPUs (Intel Xeon).", "melt, quench and vibrations of the glass with PET-MAD, 6 runs (123 atoms): 2,432 to 2,554 s each on 4 vCPUs (AMD EPYC).", "r²SCAN relaxation of the glass in our DFT code, 6 runs (123 atoms): 121 to 533 s each on 16 vCPUs (AMD EPYC, Intel Xeon).", "levels of the glass in our DFT code, once with HSE06 and twice with dielectric-dependent PBE0, 6 runs (123 atoms): 465 to 998 s each on 16 vCPUs (AMD EPYC, Intel Xeon).", "melt and quench of the insulator on the channel with PET-MAD, 10 runs (306 atoms): 738 to 1,969 s each on 16 vCPUs (AMD EPYC, Intel Xeon).", "r²SCAN relaxation of the stack in our DFT code, 10 runs (396 atoms): 461 to 1,216 s each on 16 vCPUs (AMD EPYC, Intel Xeon)."]}